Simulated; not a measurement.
{"fragment": "H2", "formula": "H2", "face": "HfN(100)", "about": "Part of a network of reactions for the thermal atomic layer deposition of HfN on itself. The slab was cut from the crystal at rev-vdW-DF2's lattice (a = 4.529 Å), and is 6.9 Å thick, with its lowest 50% of atoms held and Hf and N outermost. In rev-vdW-DF2 it had the lowest surface energy of 6 endings with the film's own formula, of 6 low-index faces that aren't polar, each in its smallest cell. In rev-vdW-DF2's tests of this slab with Cl, CO and an adatom, a finer k-mesh than the energies' moved an energy of adsorption by up to 0.02 eV (1.1%), a wider cell (where the site was the same) by 0.01 eV (0.6%), and more held layers by 0.07 eV (3.0%), where the percentages are of those energies' mean size. Its low work function can bring the program's warning of density in the vacuum, but 7.5 Å more vacuum moved the energies of NH₃, NH₂ and Br by at most 0.001 eV (0.1% of their binding). Vibrations are taken on a rigid slab, so by the reduced mass the stretch of a bond to one of its N, other than H's, can be a quarter or more too low.", "method": "Plane-wave PAW DFT. rev-vdW-DF2 made the structures and vibrations, from starts that learned potentials proposed, and r²SCAN+rVV10, optB88-vdW and RPBE are single points on those structures. optB88-vdW is close kin to rev-vdW-DF2, so their agreement shows little, and RPBE has no dispersion, so it binds large fragments too weakly. A star marks what is adsorbed. Each fragment is alone in its cell on a clean face, where a film that grows is crowded and rough. Energies are electronic, with no zero-point energy unless they say so. The slab is Hf40N40, with its lowest 40 atoms held, in a cell of 1.03 nm² by 22.5 Å, with a dipole correction. Its k-mesh is 2×2 shifted for structures and 3×3 for energies, which are extrapolated from a Gaussian smearing of 0.2 eV. Each energy had a search for lower electronic states. rev-vdW-DF2's also tested for a magnet, and the other methods have spin only where it found one. Free molecules and solids were relaxed in rev-vdW-DF2 too, in cells and meshes of their own, and each method has one cutoff for them and the slab. Atoms count as bonded within 1.22 times the sum of their covalent radii plus 0.1 Å, and hollows of different stacking aren't told apart. Wavenumbers are with the slab held still, so by the reduced mass the stretch of a bond to one of its atoms is too low, by up to about half where that atom is much the lighter.", "search": "The learned potential PET-MAD relaxed 40 starts, which were made by bringing the free molecule down onto the face, so a form that lies behind a barrier isn't among them. It then tried 16 changes to the lowest. Another learned potential relaxed 48 more starts. DFT relaxed 5 of the proposed structures.", "known_errors": ["Against 9 binding energies of H, O and small molecules on Ru, Rh and Ir, derived from measurements, the mean absolute error was 0.33 eV (29% of the mean size) in rev-vdW-DF2, 0.49 (43%) in r²SCAN+rVV10, 0.33 (29%) in optB88-vdW and 0.29 (25%) in RPBE. In rev-vdW-DF2, all of them were too strong. RPBE's error is mostly that of NH₃ and two alkanes, which it binds too weakly or not at all. In rev-vdW-DF2, 7 differences between them of over 0.2 eV (0.61 on average) were 25% off, and 100% had the right sign. So rev-vdW-DF2 missed our pass mark (0.2 eV and 25%, with differences under 50% off and 85% right in sign). Trends between faces are barely tested. No measured case had a halogen, a precursor or a large ligand, or was on Mo or a compound.", "A random 75 early fragments were searched again, about three times as hard and from another seed. In rev-vdW-DF2 that found a state over 0.1 eV lower (3% of a mean formation energy) in 6 of them, by at most 0.8 eV. The larger ones among them had had about 50 to 65 starts on PET-MAD, where later ones have 112."], "adsorption_energy_eV": {"reaction": "H2(g) → H2*", "rev-vdW-DF2": -0.15, "r²SCAN+rVV10": -0.22, "optB88-vdW": -0.16, "RPBE": 0.05, "range": "0.27 eV, 186% of their mean size (0.07 eV without RPBE)", "signs": "differ, but only by RPBE's"}, "desorption": {"about": "Whole, by detailed balance with an ideal gas, assuming that every collision sticks with no barrier, on 15 sites a nm². It may react sooner. The adsorbate's atoms vibrate harmonically on a rigid slab, with imaginary modes and those under 50 cm⁻¹ raised to that, which understates the entropy of what is loosely bound.", "°C": [200, 300, 400], "rev-vdW-DF2_zero_point_change_on_adsorbing_eV": 0.09, "free_energy_of_adsorption_at_10_Pa_eV": {"rev-vdW-DF2": [0.72, 0.89, 1.06], "r²SCAN+rVV10": [0.65, 0.82, 0.99], "optB88-vdW": [0.71, 0.88, 1.05]}, "log10_rate_constant_per_s": {"rev-vdW-DF2": [12.4, 12.5, 12.6], "r²SCAN+rVV10": [11.7, 11.9, 12.1], "optB88-vdW": [12.3, 12.5, 12.5], "range": [0.7, 0.6, 0.5]}, "unbound_at_this_structure_or_too_weakly_bound_for_a_rate_in": ["RPBE"]}, "in_rev-vdW-DF2": {"bonded": "H to 1 Hf (×2)", "bonds_to_the_slab_Å": {"H1–Hf(s)": [2.32], "H2–Hf(s)": [2.32]}, "own_bonds_Å": {"H1–H2": 0.77}, "bader_charge_e": -0.04, "bader_charges_e": {"H1": -0.02, "H2": -0.02}, "work_function_eV": {"clean": 2.87, "with_it": 2.74}, "d_band_centre_of_the_bonded_atoms_when_clean_eV": 1.44, "largest_move_of_a_slab_atom_Å": 0.03, "wavenumbers_cm-1": "37 202 229 464 881 3912", "structure_Å": "H1 0.00 0.00 2.16; H2 -0.26 0.73 2.16; Hf(s) -0.13 0.36 -0.13"}, "run_times": ["a search for a fragment's poses with the learned potential PET-MAD (82 atoms): 147 s on 16 vCPUs (Intel Xeon).", "relaxations with a learned potential, and not DFT (82 atoms): 4 s on one shared H100.", "rev-vdW-DF2 relaxation of a slab, 6 runs (80 to 82 atoms): 41 to 324 s each on 16 vCPUs (AMD EPYC, Intel Xeon).", "rev-vdW-DF2 single point on a slab, with a search for lower electronic states, 3 runs (80 to 82 atoms): 29 to 457 s each on 16 vCPUs (AMD EPYC).", "r²SCAN+rVV10 single point on a slab, with a search for lower electronic states, 2 runs (80 to 82 atoms): 399 to 413 s each on 16 vCPUs (Intel Xeon).", "optB88-vdW single point on a slab, with a search for lower electronic states, 2 runs (80 to 82 atoms): 55 to 164 s each on 16 vCPUs (AMD EPYC, Intel Xeon).", "RPBE single point on a slab, with a search for lower electronic states, 2 runs (80 to 82 atoms): 51 to 68 s each on 16 vCPUs (AMD EPYC).", "rev-vdW-DF2 force constants of an adsorbate by finite differences in the DFT code (82 atoms): 225 s on 16 vCPUs (AMD EPYC)."]}